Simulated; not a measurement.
{"kind": "the pinning of a ferroelectric domain wall by a point defect", "material": "GaN", "phase": "wurtzite (P6₃mc), whose non-polar parent has flat hexagonal layers. That phase is assumed, and needn't be the stable one, nor switch in practice", "condition": "on its own relaxed lattice", "wall": "180° wall on (11-20), the armchair inversion boundary", "defect": "Sc in place of Ga, neutral", "site": "at (0.333, 0.667, 0) of the non-polar parent's cell", "method": "Plane-wave PAW DFT at 0 K, with no applied field and no zero-point energy, in our DFT code, whose builds are named with the runs below. The main method is r²SCAN+rVV10, on whose forces the structures were relaxed. The periodic cell has 240 sites and two walls, and is 24 Å long. Its vectors are held at the clean cell's, midway through a step. The defect repeats every 10.3 Å along the wall, one to 114 Å², and every energy is for that area. One wall was put at 6 places, 1.6 Å apart. At each, the defect began on its own site, wherever the switching had carried that, and its diffusion wasn't searched. Deep in a domain the defect lies 7.1 Å or more from either wall. Each time DFT relaxed it, the learned potential PET-MAD then relaxed 11 shaken copies, and DFT tried the lowest other forms that it found, and those from the wall's other places, if any. A wall's stated distance leaves out any slide or lean of under a fifth of a step. At its lowest place, the host's moves and any empty site count from a clean cell whose wall lies only about there, which can shift them by 0.1 Å or more. A climbing elastic band joins each place to the next. It began on the clean wall's path, and on another too where PET-MAD found a lower one from other orders of the moving rows. The wall was held flat, so that all the rows of atoms in one plane reverse together, and PET-MAD proposed the band's steps. A wall that moves row by row meets lower barriers. The values in r²SCAN, PBEsol, LDA and HSE06 are single points on the main method's structures, stretched to each one's own lattice, which tend to agree better than separate relaxations would. Our DFT code's energies are on a shifted 2×2×1 k-mesh, at a cutoff of 540 eV (510 in HSE06). Its search for lower electronic states was on for each of those points, which were closed shells, without spin.", "numerical_checks": "For 55 cases in AlN, GaN and ZnO, a cell of 1.5 or 2 times the area, with longer columns, changed 54 bindings by 0.012 eV on average (7% of their mean size, and 0.15 eV at most, though some under 0.04 eV rose by half or more), and one by 0.22 eV, or 46% (GaN's N vacancy with a charge of +3, which took another form in the wider cell). But the barrier through the defect, less the clean wall's, fell in 46 of the 47 that have one, on average by about 100% of its mean size, and in nine enough to change its sign. For three defects in PbTiO₃, at 2.25 times the area, those two changes were 27% and 87%. For six at HfO₂'s Pbca wall, at twice the area, they were 7% and 104%, and for a charged vacancy the second changed sign. At another of HfO₂'s (010) walls three bindings fell by 8 to 38%, most for a charged vacancy that had held the wall partway through a step. So barriers, and such bindings, hold only for the cell that is named. Other walls of fluorites, and the niobates, hadn't been compared so. In 16 cases VASP's bindings on the same structures differed by 4% on average. Three times as many shaken copies changed none of 15 defects in AlN, HfO₂ and PbTiO₃ by over 1 meV, but shakes can miss a lower form altogether. Only fluorites can have had such starts, and the method says if they did. ", "series": ["The 180° wall on (11-20), the armchair inversion boundary, in GaN, on its own relaxed lattice, with a defect at (0.333, 0.667, 0) of the non-polar parent's cell, in a supercell of 240 sites, changing the defect"], "lab_check": "No measured barrier or binding energy was found, nor any directly measured wall energy, so those are unchecked. The main method met five of six marks on walls' structure and gap, which were set beforehand. At GaN's (10-10) wall one domain's Ga layers lie 7.5 pm along c from the other's N layers, against a measured 8 ± 1 (7% less), and the wall expands by 4.7 pm, against 0 ± 4, which is the miss (1.7% of the planes' spacing; Labat et al., doi:10.1021/acsnano.5b03857). That plane is lower than (11-20), as is seen. The gap there is unchanged within 0.4%, where luminescence suggests a fall of 0.55% (arXiv:1607.04036). That met its mark only barely, so small changes of a gap shouldn't be trusted. In GaN with 31% Sc, the steps between facing columns are 2% larger for the metals, and 15% smaller for N, than those imaged in a film that its authors modelled at that share (arXiv:2312.08645).", "frame": "The wall lies in the xy plane, with the domain A above it and B below, and a step moves it upwards, so that B grows. From the non-polar parent, A's cations are shifted against its anions towards +x, and B's towards −x, and at a 90° wall both towards +z as well. A row is a line of atoms along x.", "meanings": "The binding energy is how far the lowest of the wall's places lies below the defect deep in the domain that it prefers. It's about zero or negative for a defect that repels the wall. The highest climb is the largest rise from any place to a later one as the wall passes, where steps beyond those calculated are taken to have the clean barrier.", "binding_energy_eV": {"r²SCAN+rVV10": 0.122, "r²SCAN": 0.112, "PBEsol": 0.124, "LDA": 0.141, "HSE06": 0.107}, "energy_deep_in_B_less_that_deep_in_A_eV": {"r²SCAN+rVV10": 0.0, "r²SCAN": 0.0, "PBEsol": 0.0, "LDA": 0.0, "HSE06": 0.0}, "clean_wall's_barrier_eV": {"r²SCAN+rVV10": 2.263, "r²SCAN": 2.256, "PBEsol": 2.176, "LDA": 2.277, "HSE06": 2.262}, "barrier_of_the_step_through_the_defect_upwards_and_downwards_eV": {"r²SCAN+rVV10": [2.067, 2.066], "r²SCAN": [2.07, 2.07], "PBEsol": [1.986, 1.986], "LDA": [2.071, 2.071], "HSE06": [2.08, 2.08]}, "highest_climb_to_pass_the_defect_upwards_and_downwards_eV": {"r²SCAN+rVV10": [2.392, 2.404], "r²SCAN": [2.374, 2.387], "PBEsol": [2.307, 2.315], "LDA": [2.428, 2.437], "HSE06": [2.375, 2.387]}, "agreement": "The methods agree on the sign of the defect's binding energy to the wall, and span 24% of the largest value. The methods agree on the sign of the barrier of the step through the defect, as the mean of its two directions, less the clean wall's, and span 12% of the largest value. The methods agree on the sign of the highest climb to pass the defect, in the harder direction, less the clean wall's barrier, and span 22% of the largest value.", "as_the_wall_passes": {"states": ["defect deep in A", "wall 4.0 Å below the defect", "top of band 1", "wall 2.4 Å below the defect", "top of band 2", "wall 0.8 Å below the defect", "top of band 3", "wall 0.8 Å above the defect", "top of band 4", "wall 2.4 Å above the defect", "top of band 5", "wall 4.0 Å above the defect", "defect deep in B"], "energies_eV": {"r²SCAN+rVV10": [0.0, -0.011, 2.281, 0.011, 2.172, -0.122, 1.944, -0.122, 2.171, 0.011, 2.27, -0.011, 0.0], "r²SCAN": [0.0, -0.011, 2.275, 0.011, 2.172, -0.112, 1.958, -0.112, 2.171, 0.011, 2.263, -0.011, 0.0], "PBEsol": [0.0, -0.009, 2.191, 0.008, 2.072, -0.124, 1.863, -0.124, 2.073, 0.007, 2.183, -0.009, 0.0], "LDA": [0.0, -0.01, 2.296, 0.01, 2.164, -0.141, 1.93, -0.141, 2.164, 0.01, 2.287, -0.01, 0.0], "HSE06": [0.0, -0.01, 2.279, 0.01, 2.18, -0.107, 1.972, -0.107, 2.18, 0.01, 2.268, -0.01, 0.0]}}, "in_r²SCAN+rVV10": {"clean_wall_energy_mJ_per_m2": 398, "single_domain": {"lattice_Å": {"a": 3.177, "c": 5.174}, "change_of_polarisation_as_the_wall_passes_by_Berry_phases_µC_per_cm2": 268.4}, "deep_in_A": {"Sc in place of Ga": {"distances_to_the_nearest_counter_ions_Å": [2.05, 2.05, 2.05, 2.07, 3.14], "Bader_charge": 1.9}, "furthest_move_of_a_host_atom": "N, by 0.13 Å"}, "deep_in_B": {"Sc in place of Ga": {"distances_to_the_nearest_counter_ions_Å": [2.05, 2.05, 2.05, 2.07, 3.15], "Bader_charge": 1.9}, "furthest_move_of_a_host_atom": "N, by 0.13 Å"}, "at_the_lowest_of_the_wall's_places": {"Sc in place of Ga": {"distances_to_the_nearest_counter_ions_Å": [2.02, 2.05, 2.05, 2.1, 3.03], "Bader_charge": 1.89}, "furthest_move_of_a_host_atom": "N, by 0.14 Å"}}, "from_the_last_filled_level_to_the_first_empty_one_on_the_k-mesh_deep_in_A_deep_in_B_and_at_the_lowest_place_eV": {"r²SCAN+rVV10": [3.22, 3.22, 3.22], "HSE06": [4.06, 4.06, 4.05], "with_the_walls_and_no_defect": {"r²SCAN+rVV10": 3.21, "HSE06": 4.04}}, "structure_in_r²SCAN+rVV10": {"about": "The atoms within 3.9 Å of the defect at the lowest of the wall's places, in Å from it.", "atoms": ["Sc 0.000 0.000 0.000", "N -0.533 1.951 0.015", "N 0.033 -0.988 -1.793", "N -0.557 -0.993 1.708", "N 2.103 -0.011 0.001", "Ga 2.000 -0.954 -1.697", "N -3.034 -0.002 0.013", "Ga -2.502 1.848 0.020", "Ga -2.482 -0.946 1.622", "Ga 0.124 2.784 1.594", "Ga 0.119 -0.013 3.214", "Ga 0.118 -2.782 1.611", "Ga 2.690 1.800 0.020", "Ga 2.711 -0.930 1.577", "Ga -0.585 -2.771 -1.717", "Ga -0.601 2.809 -1.702", "Ga -0.608 -0.007 -3.294", "N -0.518 1.829 3.173", "Ga -3.154 -0.951 -1.694", "N -0.512 -3.672 0.015", "N 0.034 1.826 -3.247", "N 2.068 2.750 1.586", "N 2.070 -0.010 3.174", "N 2.064 -2.758 1.589"]}, "run_times": ["r²SCAN+rVV10 relaxation of the unit cell in our DFT code, with starts or steps proposed by the learned potential PET-MAD, and its Berry phases (4 atoms): 25 s on 8 vCPUs (AMD EPYC).", "r²SCAN+rVV10 relaxations and elastic bands of a clean wall in our DFT code, with starts or steps proposed by the learned potential PET-MAD (60 atoms): 821 s on 8 vCPUs (AMD EPYC).", "r²SCAN+rVV10 single points in our DFT code, with a search for lower electronic states (60 atoms): 89 s on 8 vCPUs (AMD EPYC).", "r²SCAN+rVV10 relaxations and elastic bands of the clean wall in the defect's cell, in our DFT code, with starts or steps proposed by the learned potential PET-MAD (240 atoms): 3,307 s on 32 vCPUs (AMD EPYC).", "r²SCAN+rVV10 relaxations of the defect with the wall at one place, in our DFT code, with starts or steps proposed by the learned potential PET-MAD, 8 runs (240 atoms): 167 to 634 s each on 16 vCPUs (AMD EPYC, Intel Xeon).", "r²SCAN+rVV10 relaxations in our DFT code, where the defect's forms at the wall's places differed, from each other's: 4 s on 16 vCPUs (AMD EPYC).", "r²SCAN+rVV10 elastic bands of one step of the wall, in our DFT code, with starts or steps proposed by the learned potential PET-MAD, 5 runs (240 atoms): 1,531 to 2,998 s each on 16 vCPUs (AMD EPYC, Intel Xeon).", "r²SCAN+rVV10 single points in our DFT code, with a search for lower electronic states, 2 runs (240 atoms): 791 to 4,028 s each on 16 vCPUs (AMD EPYC 9755, Intel Xeon).", "r²SCAN relaxation of the unit cell in our DFT code, with starts or steps proposed by the learned potential PET-MAD, and its Berry phases (4 atoms): 25 s on 8 vCPUs (AMD EPYC).", "r²SCAN single points in our DFT code, with a search for lower electronic states, 2 runs (240 atoms): 1,251 to 4,626 s each on 16 vCPUs (Intel Xeon, Intel Xeon Platinum 8488C).", "PBEsol relaxation of the unit cell in our DFT code, with starts or steps proposed by the learned potential PET-MAD, and its Berry phases (4 atoms): 22 s on 8 vCPUs (AMD EPYC).", "PBEsol single points in our DFT code, with a search for lower electronic states, 2 runs (240 atoms): 424 to 1,585 s each on 16 vCPUs (AMD EPYC, AMD EPYC 9755).", "LDA relaxation of the unit cell in our DFT code, with starts or steps proposed by the learned potential PET-MAD, and its Berry phases (4 atoms): 28 s on 8 vCPUs (AMD EPYC).", "LDA single points in our DFT code, with a search for lower electronic states, 2 runs (240 atoms): 297 to 1,066 s each on 16 vCPUs (AMD EPYC, Intel Xeon 6975P-C).", "HSE06 relaxation of the unit cell in our DFT code, with starts or steps proposed by the learned potential PET-MAD (4 atoms): 28 s on 8 vCPUs (AMD EPYC).", "HSE06 single points in our DFT code, with a search for lower electronic states, 2 runs (240 atoms): 207 to 389 s each on one H100."]}